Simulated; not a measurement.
{"formula": "DyCuGe", "space_group": "P6_3mc", "property": "relaxed structure and ground state", "method": {"name": "optB86b-vdW", "program": "VASP 6.6.1", "in_general": "The crystal is relaxed with density functional theory in VASP, a plane-wave PAW code, using optB86b-vdW, a nonlocal van der Waals functional, with spin. DFT starts from a learned potential's guess (PET-MAD or PET-OMat) where that lies near the starting structure, and from the starting structure too where the guess goes far. A few collinear magnetic orders are tried wherever a moment survives, and the relaxation keeps the starting symmetry unless such an order lowers it. All this is at 0 K, for perfectly ordered crystals, without zero-point energy, spin–orbit coupling or a Hubbard U. VASP gives the energies, forces and stresses, and our own optimiser moves the atoms and the cell, with the stress corrected for the finite cutoff.", "caveats": ["Holding 4f in the core can leave false steps in formation energy against La and Lu, which keep it in the valence. We haven't measured them in optB86b-vdW. A frozen 4f shell overstates the lanthanides' contraction. In our r²SCAN tests against measured cells, insulators' volumes were typically 2% too large with Pr or Nd and 1 to 2% too small with Dy to Tm, against 0.5% too large with Y, La or Lu.", "Our PAW files hold the 4f electrons of Dy in the core, as those of a trivalent ion, so its 4f moments and levels are left out unless a method treats that shell by name."]}, "notes": ["Dy is calculated as trivalent, with its 4f electrons held in the core, so their moment and levels are left out.", "Holding 4f in the core can leave false steps in formation energy against La and Lu, which keep it in the valence. We haven't measured them in optB86b-vdW. A frozen 4f shell overstates the lanthanides' contraction. In our r²SCAN tests against measured cells, insulators' volumes were typically 2% too large with Pr or Nd and 1 to 2% too small with Dy to Tm, against 0.5% too large with Y, La or Lu."], "structure": {"cell": {"a": 4.235, "c": 7.155}, "sites": [["Dy", "2a", 0, 0, 0], ["Cu", "2b", "1/3", "2/3", 0.2173], ["Ge", "2b", "1/3", "2/3", 0.7745]], "relaxed_in": "optB86b-vdW", "starting_structure": "a calculated one from the Materials Project", "before_relaxation": {"space_group": "P6_3mc", "cell": {"a": 4.232, "c": 7.203}, "sites": [["Dy", "2a", 0, 0, 0], ["Cu", "2b", "1/3", "2/3", 0.2139], ["Ge", "2b", "1/3", "2/3", 0.7758]]}}, "values": {"volume_Å3_per_atom": 18.52, "density_g_per_cm3": 8.93, "formation_energy_eV_per_atom": -0.731, "band_gap_eV": 0.0, "magnetic_order_without_4f_moments": "none"}, "notes_on_the_results": {"notes": ["Relaxed DyCuGe: space group P6_3mc, 6 atoms in the primitive cell, 18.52 Å³ per atom, 8.93 g/cm³", "Neighbours: Dy has 6 Cu (3 at 2.90 and 3 at 3.17 Å), 6 Ge (3 at 2.93 and 3 at 3.14 Å) and 2 Dy at 3.58 Å. Cu has 4 Ge (3 at 2.48 and 1 at 3.17 Å) and 6 Dy (3 at 2.90 and 3 at 3.17 Å). Ge has 4 Cu (3 at 2.48 and 1 at 3.17 Å) and 6 Dy (3 at 2.93 and 3 at 3.14 Å).", "Formation energy: −0.731 eV per atom, from hcp Dy (space group P6_3/mmc), fcc Cu (space group Fm-3m) and Ge (space group Fd-3m).", "Magnetism: no moments. No lower state came from starting with parallel spins. Dy's 4f moment is left out, since its 4f electrons are held in the core.", "Band gap (optB86b-vdW): none, so it is a metal. Its electrons could fill whole bands, but these overlap the next by at least 1.05 eV. The density of states at the Fermi level, averaged over about 0.1 eV, is 0.16 per eV per atom."]}, "run_times": {"this_calculation": ["The learned potential PET-OMat, first guess at the structure, which DFT may not use (6 atoms): 9 s on 4 vCPUs (Intel Xeon).", "VASP, optB86b-vdW single point, 4 runs (6 atoms): from 24 s (320 k-points, light settings) to 72 s (600 k-points) on 16 vCPUs, summing to 2.8 min.", "The learned potential PET-OMat, finite-difference Hessian to precondition DFT's relaxation (6 atoms): 9 s on 4 vCPUs (Intel Xeon).", "VASP, optB86b-vdW relaxation (6 atoms, 196 k-points, 4 steps): 94 s on 16 vCPUs (Intel Xeon).", "VASP, optB86b-vdW single point with band energies (6 atoms, 486 k-points, bands at 112 k-points): 1.7 min on 16 vCPUs (Intel Xeon).", "Together these used 97 vCPU-minutes."]}}